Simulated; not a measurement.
{"material": "amorphous Hf₆₂Zr₂₅Sr₁₃ oxide", "family": "amorphous high-κ oxides", "design": {"base": "Hf", "second": "Sr", "second_percent": 13, "third": "Zr", "third_percent": 25, "fourth": null, "fourth_percent": 0, "nitrogen": 0}, "nominal_atomic_percent": {"Hf": 21.6, "O": 65.16, "Sr": 4.53, "Zr": 8.71}, "method": "One cell of this glass, which learned potentials quenched from the melt and DFT then relaxed. One cell's values scatter about the glass's. Springs kept the hot anions from pairing. So fast a quench leaves more disorder than a real glass has, and the composition may really crystallise or unmix. VASP then calculated the cells in r²SCAN+rVV10 at one k-point, without spin. A cell counts as relaxed if no force is over 0.15 eV/Å. A learned potential proposes how the ions follow a strain or a field, and directions in which it slides are pinned. That can leave one cell's modulus a fifth too high. The moduli are Voigt's averages, an upper bound. Neighbours are counted within 1.32 times the cation's usual distance to its three nearest anions, and their means are over the cations. The mean bond length averages each kind of bond's median. The formation energy is from the elements' crystals and molecules, whose runs had their own cutoff and k-meshes, with no correction. The electrons' responses are plain r²SCAN's. The spectrum is of independent electrons on a finer mesh, with the empty bands raised by HSE06's shift. Tauc's line is fitted where α is 30,000 to 200,000 per cm, and no gap is given where it ends well below the cells' lowest transitions. The index is at 633 nm, from ε∞ in a finite field, with that spectrum's dispersion.", "check_against_measurements": {"summary": "Against measurements on dense films and bulk glasses of oxides and oxynitrides, this method's mean error, and its root-mean-square error in a change, were: density 1% low and 5% (45 cases); Young's modulus 18% low and 21% (29 cases); index 1% high and 3% (34 cases); dielectric constant κ 3% low and 37% (76 cases); Tauc gap 13% low and 23% (31 cases, and 1 with no value). Over amorphous materials of all sorts, they were 1% high and 2% for 50 bond lengths, and 1% high and 13% for 53 coordination numbers. No formation energy or thermal conductivity was compared.", "properties": {"density": {"bar": "met", "least_change_taken_as_resolved": "12%"}, "Young's modulus": {"bar": "missed, with an error in a change of 21% (23% among films), against a bar of 11% and 64% for predicting no change", "least_change_taken_as_resolved": "26%"}, "refractive index": {"bar": "missed, with an error in a change of 4.1% among films, against a bar of 3.5% and 19% for predicting no change", "least_change_taken_as_resolved": "7%"}, "dielectric constant κ": {"bar": "missed, with an error in a change of 37% (45% among films), against a bar of 15% and 90% for predicting no change", "least_change_taken_as_resolved": "57%"}, "Tauc gap": {"bar": "missed, with an error in a change of 23%, against a bar of 9% and 39% for predicting no change", "least_change_taken_as_resolved": "26%"}, "mean bond length": {"bar": "missed, with an error in a change of 2.7% among films, against a bar of 2% and 22% for predicting no change", "least_change_taken_as_resolved": "4%"}, "mean coordination number": {"bar": "missed, with an error in a change of 13% (15% among films), against a bar of 10% and 69% for predicting no change", "least_change_taken_as_resolved": "17%"}}}, "atoms_in_the_cell": {"Hf": 22, "O": 65, "Sr": 5, "Zr": 8}, "density_g_per_cm3": 7.708, "youngs_modulus_gpa": 144.935, "mean_coordination": 6.457, "mean_bond_length_angstrom": 2.199, "formation_energy_ev_per_atom": -3.689, "bulk_modulus_gpa": 119.94, "shear_modulus_gpa": 55.804, "failures": [], "structure_from_the_learned_potential": {"cubic_cell_side_angstrom": 11.038, "positions_angstrom": {"Hf": [[2.443, 5.371, 0.819], [5.074, 3.415, 5.465], [6.938, 8.837, 6.383], [2.207, 4.088, 4.198], [6.915, 0.603, 4.634], [7.564, 6.117, 1.104], [5.316, 3.004, 1.954], [10.686, 6.503, 2.424], [2.039, 4.876, 7.412], [2.893, 8.577, 1.536], [8.37, 1.705, 10.309], [7.617, 6.881, 8.926], [10.806, 1.925, 8.208], [8.069, 3.608, 3.704], [5.901, 0.057, 0.607], [8.027, 3.62, 6.96], [8.695, 9.196, 0.602], [5.176, 6.444, 6.84], [4.928, 6.147, 3.518], [9.595, 9.536, 4.244], [5.792, 8.983, 3.069], [10.766, 1.413, 4.929]], "O": [[9.504, 0.494, 8.696], [7.233, 7.783, 10.866], [5.061, 8.515, 7.212], [9.755, 2.543, 6.579], [0.2, 10.6, 4.394], [3.223, 6.462, 7.49], [7.094, 9.931, 1.814], [6.457, 7.117, 2.504], [1.626, 2.911, 8.218], [1.298, 2.637, 0.925], [4.759, 9.407, 1.214], [6.545, 2.088, 0.204], [5.374, 10.749, 9.748], [8.128, 5.337, 10.373], [3.895, 7.955, 3.217], [6.059, 4.354, 3.716], [4.833, 1.618, 6.473], [10.28, 7.563, 4.033], [7.596, 8.94, 8.433], [8.906, 0.491, 4.671], [0.7, 4.752, 2.919], [2.291, 10.358, 2.376], [7.87, 10.887, 10.704], [9.172, 9.001, 6.307], [9.891, 2.688, 3.487], [0.028, 5.145, 0.441], [2.932, 0.189, 5.336], [8.931, 4.902, 2.291], [7.285, 6.915, 6.874], [5.671, 6.309, 8.882], [2.99, 10.619, 8.044], [2.411, 9.197, 10.679], [6.163, 4.683, 1.157], [9.549, 1.944, 0.841], [2.313, 4.68, 9.883], [7.18, 2.272, 8.538], [6.886, 1.963, 2.982], [3.811, 3.598, 0.546], [5.15, 10.794, 3.878], [5.968, 4.398, 6.992], [1.37, 7.17, 1.725], [4.044, 2.707, 3.702], [0.28, 5.427, 8.055], [7.375, 9.491, 4.407], [3.005, 3.347, 6.121], [1.459, 2.17, 3.966], [4.184, 5.325, 5.226], [8.631, 5.138, 8.026], [9.694, 9.761, 2.229], [8.541, 4.655, 5.289], [0.543, 9.132, 7.829], [3.626, 6.83, 0.467], [1.259, 5.188, 5.574], [0.774, 1.0, 6.682], [10.353, 9.653, 10.414], [4.052, 2.071, 8.936], [9.836, 3.177, 9.487], [6.705, 10.917, 6.62], [1.113, 0.995, 9.796], [5.658, 7.501, 4.966], [9.311, 7.291, 1.233], [9.647, 7.332, 9.04], [4.472, 1.135, 1.61], [7.046, 2.516, 5.432], [3.318, 5.107, 2.725]], "Sr": [[9.967, 6.439, 6.231], [4.688, 8.36, 9.752], [0.305, 0.166, 1.233], [5.609, 4.093, 9.801], [2.759, 8.95, 6.201]], "Zr": [[5.753, 0.864, 8.169], [10.118, 5.296, 9.612], [1.476, 10.116, 9.274], [9.595, 9.396, 8.374], [2.493, 2.683, 10.202], [10.668, 3.422, 1.643], [3.257, 0.711, 3.468], [2.807, 1.395, 7.018]]}}, "structure_relaxed_by_dft": {"cubic_cell_side_angstrom": 10.974, "positions_angstrom": {"Hf": [[2.482, 5.353, 0.759], [5.056, 3.385, 5.452], [6.883, 8.78, 6.291], [2.224, 4.117, 4.232], [6.883, 0.603, 4.585], [7.522, 6.1, 1.091], [5.264, 3.003, 1.961], [10.639, 6.458, 2.397], [2.037, 4.849, 7.47], [2.876, 8.531, 1.522], [8.302, 1.754, 10.277], [7.528, 6.833, 8.847], [10.736, 1.902, 8.193], [8.046, 3.6, 3.69], [5.861, 0.075, 0.622], [7.997, 3.607, 6.933], [8.625, 9.138, 0.572], [5.119, 6.42, 6.732], [4.941, 6.067, 3.379], [9.555, 9.473, 4.214], [5.74, 8.934, 3.055], [10.717, 1.392, 4.937]], "O": [[9.419, 0.48, 8.638], [7.162, 7.74, 10.799], [5.003, 8.493, 7.097], [9.722, 2.541, 6.544], [0.238, 10.515, 4.382], [3.19, 6.458, 7.409], [7.061, 9.885, 1.799], [6.493, 7.117, 2.502], [1.6, 2.876, 8.215], [1.344, 2.551, 0.96], [4.729, 9.371, 1.201], [6.492, 2.151, 0.241], [5.331, 10.701, 9.713], [7.978, 5.244, 10.302], [3.875, 7.872, 3.18], [6.052, 4.313, 3.735], [4.833, 1.581, 6.429], [10.262, 7.516, 4.006], [7.497, 8.89, 8.371], [8.879, 0.482, 4.658], [0.682, 4.752, 2.993], [2.256, 10.284, 2.357], [7.82, 10.864, 10.643], [9.1, 8.919, 6.246], [9.841, 2.654, 3.499], [0.109, 5.056, 0.448], [2.919, 0.187, 5.31], [8.89, 4.879, 2.267], [7.223, 6.867, 6.808], [5.586, 6.298, 8.797], [2.95, 10.506, 7.998], [2.367, 9.097, 10.603], [5.998, 4.784, 1.26], [9.509, 1.971, 0.85], [2.433, 4.658, 9.755], [7.127, 2.284, 8.495], [6.856, 1.952, 2.951], [3.795, 3.568, 0.519], [5.108, 10.744, 3.853], [5.938, 4.394, 6.95], [1.393, 7.096, 1.68], [4.026, 2.698, 3.711], [0.29, 5.438, 8.111], [7.346, 9.449, 4.342], [3.016, 3.349, 6.16], [1.459, 2.185, 3.972], [4.138, 5.289, 5.114], [8.598, 5.143, 7.978], [9.643, 9.666, 2.198], [8.517, 4.65, 5.268], [0.492, 9.018, 7.741], [3.684, 6.804, 0.461], [1.24, 5.166, 5.62], [0.772, 0.958, 6.681], [10.29, 9.608, 10.331], [4.033, 2.014, 8.877], [9.739, 3.17, 9.418], [6.72, 10.851, 6.566], [1.09, 0.956, 9.757], [5.65, 7.446, 4.885], [9.295, 7.221, 1.137], [9.545, 7.312, 9.063], [4.402, 1.146, 1.605], [7.034, 2.504, 5.407], [3.301, 5.035, 2.661]], "Sr": [[9.956, 6.402, 6.211], [4.625, 8.347, 9.643], [0.288, 0.148, 1.196], [5.54, 4.101, 9.735], [2.643, 8.886, 6.109]], "Zr": [[5.759, 0.825, 8.111], [10.019, 5.297, 9.613], [1.409, 10.004, 9.206], [9.487, 9.351, 8.3], [2.503, 2.61, 10.148], [10.688, 3.374, 1.711], [3.201, 0.73, 3.444], [2.805, 1.359, 7.0]]}}, "run_times": ["melt and quench on the learned potential PET-MAD-S 1.6 (with VASP's single points, to correct its pressure), 6 runs (100 to 103 atoms): 5,939 to 6,882 s each on 4 vCPUs (Intel Xeon).", "r²SCAN+rVV10 relaxation in VASP, 6 runs (100 to 103 atoms): 368 to 2,148 s each on 16 vCPUs (AMD EPYC, Intel Xeon).", "r²SCAN response to a field in VASP, 4 runs (101 to 103 atoms): 888 to 1,944 s each on 16 vCPUs (AMD EPYC, Intel Xeon).", "r²SCAN+rVV10 force constants in VASP, 4 runs (101 to 103 atoms): 550 to 1,330 s each on 16 vCPUs (AMD EPYC).", "r²SCAN+rVV10 elastic constants in VASP, 6 runs (100 to 103 atoms): 977 to 1,794 s each on 16 vCPUs (AMD EPYC, Intel Xeon).", "HSE06 levels in VASP, 4 runs (101 to 103 atoms): 269 to 407 s each on 16 vCPUs (AMD EPYC).", "r²SCAN optical spectrum in VASP, 4 runs (101 to 103 atoms): 460 to 800 s each on 16 vCPUs (AMD EPYC, Intel Xeon)."]}